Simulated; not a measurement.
{"formula": "La8CoRh2Ir", "space_group": "P2/m", "property": "Bader charges", "method": {"name": "r²SCAN, with Bader's analysis of the density", "program": "our DFT code", "known_error": "In our tests on over 100 crystals, our DFT code's and VASP's mean charges of an element differed by 0.01 e in the median, and by about 0.3 e at most, in perchlorates, where our DFT code's match a calculation with all the electrons."}, "notes": ["Sites are numbered by element in the order of the structure's list, and are given only where an element's atoms differ by 0.05 e or more.", "A Bader charge is not an oxidation state: in a salt it's usually smaller, and in an alloy it also counts how the atoms share the space.", "Our own script averages the atoms' charges, and gives any maximum of the density on a bond between two like atoms of a non-metal or metalloid to those atoms.", "Electrons between the atoms, as in an electride, count as an atom's unless the density has a maximum there.", "The values leave out spin–orbit coupling.", "The remaining notes are on the crystal's structure and ground state.", "r²SCAN puts the magnetic metals Cr, Fe and Co too low in energy beside many of their compounds, so one that has been made can seem unstable, most of all where that element is among its competing phases."], "values": {"mean_charges_e": {"La": 1.02, "Co": -1.81, "Rh": -2.03, "Ir": -2.28}, "charges_of_unlike_sites_e": {"La1": 0.98, "La2": 1.12, "La3": 0.99}, "mean_basin_volumes_Å3": {"La": 31.3, "Co": 29.4, "Rh": 36.0, "Ir": 39.2}}, "structure": {"cell": {"a": 6.774, "b": 8.473, "c": 6.813, "beta": 90.57}, "sites": [["La", "2m", 0.2855, 0, 0.6771], ["La", "2n", 0.2862, 0.5, 0.6733], ["La", "4o", 0.2062, 0.2401, 0.1697], ["Co", "1a", 0, 0, 0], ["Rh", "2l", 0.5, 0.2491, 0.5], ["Ir", "1b", 0, 0.5, 0]], "relaxed_in": "r²SCAN", "starting_structure": "a calculated one from the Alexandria database"}, "ground_state": {"method": "r²SCAN", "program": "our DFT code", "energy_above_hull_meV_per_atom": 51, "magnetic_order": "none"}, "run_times": {"this_property": ["Our DFT code, r²SCAN single point with Bader charges (12 atoms, 240 k-points): 31 s on 16 vCPUs (AMD EPYC)."]}}